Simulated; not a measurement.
{"material": "amorphous SiO₂/largely crystalline HfO₂ with an oxide layer of 75% Ti and 25% Li", "family": "dipole layers between amorphous silica and largely crystalline hafnia", "design": {"dopant": "Li", "codopant": "Ti", "share": 75}, "added_cations_1e14_per_cm2": {"Li": 1.81, "Ti": 5.44}, "method": "Learned potentials made this structure. NEP89 quenched the two films, and PET-MAD relaxed them, and then, with every mass set to 25 u, melted the middle of the stack at 5000 K, held it at 3200 K for 4.5 ps, cooled it to 1400 K in 9 ps and then to 100 K, and relaxed it. r²SCAN at 500 eV (PAW, Γ point, dipole correction) then relaxed it for up to 12 steps, towards 0.12 eV/Å. Atoms tagged 0 stayed where the potentials put them, and those tagged 2 moved as one body. The undoped stacks' and crystalline oxides' values were calculated beforehand in the DFT code, with the same PAW files. A threshold shift is the vacuum step of a blank, which is the same stack with a layer of HfO₂, less this stack's.", "check_against_measurements": "This method missed its check: for six elements, differences between mean shifts were 0.32 V off, where 0.25 was allowed and predicting no change gives 0.44. That supports a large change's direction, and not its size. The other quantities are unchecked. No measured shift was compared for Li. Measured with Ti alone, in other stacks: about +0.25 V for 1 nm of its oxide (Maeng et al., Applied Physics Letters 96, 082905, 2010).", "limits": "There is no silicon channel, gate metal or fixed charge, and the layer was put at the interface by hand. The potentials have no explicit long-range electrostatics. PET-MAD's energies favour large dipoles more than r²SCAN's do, so it probably exaggerates differences between layers. The slab's free faces can set its gap. The melt's height is fixed by an assumed volume for each oxide, which the added thickness mostly repeats.", "note": "This is one small glass. Its step scatters from glass to glass by 0.6 to 1.2 V, depending on the layer, so only the mean of many is a prediction. A state's shares are as the DFT code divides it among the atoms, and another division would give other shares.", "zero_of_the_shifts": "The blank only adds HfO₂ to HfO₂, which should shift nothing, yet its vacuum step lies 0.26 ± 0.05 V from that of the stack with no layer, for an unknown cause. So the zero of these shifts is unsure by about that much, and those from the blank were mostly more negative than the measured ones.", "threshold_shift_of_all_cells_V": {"mean": -0.454, "standard_error": 0.077, "cells": 128, "mean_from_the_stack_with_no_layer": -0.189}, "r2SCAN": {"vacuum_step_hafnia_less_silica_eV": -0.677, "slab_gap_eV": 3.242, "highest_filled_state_shares": {"Si": 0.01, "O": 0.94, "Hf": 0.02, "Li": 0.0, "Ti": 0.03}, "lowest_empty_state_shares": {"Si": 0.0, "O": 0.22, "Hf": 0.03, "Li": 0.0, "Ti": 0.75}, "threshold_shift_V": -0.849, "largest_force_left_eV_per_angstrom": 0.083, "dopants": {"Li": {"effective_coordination_number": 3.12, "oxygen_bond_angstrom": 1.962, "share_of_its_oxygens_on_Si": 0.57, "share_of_its_oxygens_on_Hf": 0.29}, "Ti": {"effective_coordination_number": 4.16, "oxygen_bond_angstrom": 1.859, "share_of_its_oxygens_on_Si": 0.45, "share_of_its_oxygens_on_Hf": 0.5}}, "Si_O_Si_bridges": 42, "oxygens_on_one_Si": 12, "O_O_bonds": 0}, "structure_from_the_learned_potentials": {"cell_angstrom": [10.5, 10.5, 29.0], "elements": "Si Si O O Si O Si O Si Si O O O O O O Si O O Si O O Si O O O O O Si O O O O Si O O Si Si O O Si O Si Si O O Si Si O O O O O O Si O O O O O O O Si O O Si O Si Si O O Si O O O Hf Hf O Hf Hf O Hf Hf O O O O O O Hf O O O O O O O O O Hf Hf O O O Hf Hf O O O Hf O O O O Hf O Hf O O Hf Hf O Hf Hf Hf Hf O O O O O Hf O Hf O O O O O Hf O O O Hf O O O O Li O O Ti Li O O Ti Ti O O O O Ti Ti O Ti", "tags": "101011110001111000100001101100000001100111100011101010011100011000010001112212221112122122111221222121121112122221211122121121211122221121211122111111111111111111111", "positions_angstrom": [[9.584, 2.035, 12.411], [3.743, 7.962, 6.432], [8.406, 6.136, 12.469], [6.683, 7.696, 8.327], [9.422, 6.335, 13.783], [9.756, 9.798, 10.284], [5.077, 0.826, 12.616], [2.697, 5.607, 9.469], [7.82, 4.75, 7.485], [2.595, 2.684, 7.761], [5.491, 1.182, 6.598], [0.716, 8.897, 12.324], [6.224, 4.585, 12.7], [5.291, 0.241, 11.057], [3.788, 10.34, 12.867], [7.615, 5.301, 9.003], [2.109, 6.927, 8.741], [10.08, 1.79, 8.598], [6.22, 6.717, 10.799], [6.416, 6.373, 9.211], [4.412, 10.348, 8.56], [3.906, 3.559, 8.08], [4.159, 0.345, 7.024], [7.142, 8.482, 12.674], [8.681, 0.725, 12.682], [9.396, 4.462, 7.321], [7.217, 3.134, 14.557], [1.408, 7.936, 9.86], [6.806, 7.455, 6.715], [1.114, 6.364, 7.609], [6.284, 1.548, 9.095], [2.072, 2.208, 9.197], [2.573, 7.153, 5.58], [4.028, 4.717, 9.201], [5.128, 5.672, 8.548], [10.487, 2.059, 11.054], [8.632, 8.902, 9.568], [6.64, 1.864, 7.529], [7.368, 5.939, 6.459], [4.689, 2.402, 12.519], [0.714, 9.167, 10.763], [3.587, 4.914, 13.134], [7.492, 7.264, 11.7], [9.496, 8.738, 6.787], [3.752, 9.564, 6.132], [1.523, 3.654, 7.088], [3.232, 9.624, 14.255], [0.718, 1.474, 9.767], [4.491, 4.196, 10.673], [0.493, 5.216, 5.392], [0.549, 6.139, 13.696], [6.892, 3.44, 7.252], [1.511, 0.05, 10.214], [9.544, 8.254, 8.348], [1.056, 6.641, 6.017], [9.255, 7.873, 14.298], [8.504, 7.627, 10.507], [7.217, 9.746, 9.485], [3.296, 7.754, 7.996], [2.926, 1.389, 6.871], [8.011, 1.134, 7.132], [2.885, 0.3, 17.908], [4.722, 4.047, 12.294], [10.473, 7.84, 5.835], [5.292, 7.533, 6.099], [9.605, 1.288, 7.104], [10.063, 10.273, 6.722], [5.828, 0.098, 9.544], [0.107, 3.94, 6.384], [7.954, 8.522, 6.245], [10.096, 2.412, 5.995], [7.658, 4.149, 13.386], [3.277, 2.152, 19.624], [8.26, 7.697, 18.298], [1.895, 3.921, 21.791], [8.615, 0.42, 23.173], [7.974, 9.799, 13.981], [4.613, 7.425, 21.598], [3.368, 0.422, 23.183], [6.029, 2.171, 22.072], [4.301, 9.831, 15.42], [1.71, 9.083, 18.015], [1.877, 2.176, 18.079], [9.866, 3.924, 21.587], [0.536, 2.22, 19.885], [9.864, 0.422, 21.591], [4.664, 2.175, 23.549], [5.725, 9.129, 19.789], [4.614, 0.425, 21.595], [0.782, 5.672, 22.073], [8.52, 4.542, 17.476], [5.781, 7.272, 17.846], [7.97, 0.038, 18.744], [9.863, 7.423, 21.588], [1.894, 7.424, 21.793], [0.426, 0.505, 17.858], [9.912, 2.174, 23.547], [7.472, 9.173, 23.597], [7.472, 5.668, 23.602], [6.846, 9.075, 17.814], [6.029, 9.172, 22.075], [0.729, 4.01, 17.965], [6.11, 3.882, 18.269], [2.221, 2.172, 23.608], [9.824, 7.251, 19.498], [9.777, 0.585, 19.439], [3.257, 3.829, 17.726], [2.222, 9.172, 23.607], [0.242, 9.175, 19.77], [3.366, 7.422, 23.184], [7.144, 0.422, 21.781], [4.614, 3.929, 21.597], [1.894, 0.422, 21.794], [3.104, 9.097, 19.75], [0.781, 2.171, 22.076], [8.545, 2.375, 19.323], [7.075, 5.722, 18.426], [5.761, 5.754, 19.985], [9.913, 9.168, 23.547], [8.618, 7.418, 23.174], [9.81, 4.03, 19.371], [7.471, 2.169, 23.596], [4.237, 0.297, 19.455], [4.359, 7.449, 19.414], [0.78, 9.171, 22.076], [2.07, 5.659, 17.85], [7.144, 3.922, 21.782], [1.848, 2.204, 16.023], [5.753, 1.997, 19.941], [1.095, 8.653, 16.083], [7.141, 7.42, 21.789], [3.366, 3.922, 23.184], [9.913, 5.669, 23.544], [8.617, 3.919, 23.172], [3.298, 5.636, 19.489], [5.564, 0.362, 17.822], [4.664, 5.672, 23.559], [0.607, 7.149, 18.025], [2.221, 5.672, 23.604], [4.449, 3.878, 19.414], [0.56, 5.621, 19.998], [8.525, 5.611, 19.805], [4.666, 9.174, 23.553], [6.027, 5.669, 22.08], [4.613, 2.096, 15.532], [0.254, 2.234, 13.54], [9.699, 2.341, 15.978], [2.798, 8.017, 14.025], [3.296, 10.466, 10.747], [7.15, 1.945, 16.731], [2.451, 5.592, 15.73], [6.967, 1.815, 18.528], [3.355, 3.438, 15.819], [8.645, 3.381, 12.353], [8.641, 5.06, 14.524], [2.413, 6.133, 14.075], [0.525, 8.91, 14.445], [3.081, 7.533, 17.784], [1.812, 10.42, 14.418], [6.181, 0.5, 13.756], [9.842, 10.277, 14.826], [5.527, 0.748, 15.789], [0.562, 1.396, 15.091], [7.145, 9.634, 15.876], [8.272, 3.31, 16.065]]}, "structure_after_r2SCAN": {"cell_angstrom": [10.5, 10.5, 29.0], "elements": "Si Si O O Si O Si O Si Si O O O O O O Si O O Si O O Si O O O O O Si O O O O Si O O Si Si O O Si O Si Si O O Si Si O O O O O O Si O O O O O O O Si O O Si O Si Si O O Si O O O Hf Hf O Hf Hf O Hf Hf O O O O O O Hf O O O O O O O O O Hf Hf O O O Hf Hf O O O Hf O O O O Hf O Hf O O Hf Hf O Hf Hf Hf Hf O O O O O Hf O Hf O O O O O Hf O O O Hf O O O O Li O O Ti Li O O Ti Ti O O O O Ti Ti O Ti", "tags": "101011110001111000100001101100000001100111100011101010011100011000010001112212221112122122111221222121121112122221211122121121211122221121211122111111111111111111111", "positions_angstrom": [[9.512, 1.796, 12.381], [3.743, 7.962, 6.432], [8.437, 5.983, 12.228], [6.683, 7.696, 8.327], [9.32, 6.087, 13.605], [9.744, 9.795, 10.249], [5.023, 0.606, 12.593], [2.707, 5.617, 9.478], [7.82, 4.75, 7.485], [2.595, 2.684, 7.761], [5.491, 1.182, 6.598], [0.634, 8.722, 12.232], [6.157, 4.381, 12.662], [5.303, 0.093, 11.026], [3.737, 10.085, 12.764], [7.615, 5.301, 9.003], [2.109, 6.927, 8.741], [10.08, 1.79, 8.598], [6.158, 6.643, 10.783], [6.416, 6.373, 9.211], [4.412, 10.348, 8.56], [3.906, 3.559, 8.08], [4.159, 0.345, 7.024], [7.038, 8.271, 12.671], [8.64, 0.469, 12.653], [9.396, 4.462, 7.321], [6.994, 2.942, 14.597], [1.406, 7.948, 9.806], [6.806, 7.455, 6.715], [1.114, 6.364, 7.609], [6.284, 1.548, 9.095], [2.072, 2.208, 9.197], [2.573, 7.153, 5.58], [4.028, 4.717, 9.201], [5.128, 5.672, 8.548], [10.395, 1.977, 11.018], [8.611, 8.911, 9.542], [6.64, 1.864, 7.529], [7.368, 5.939, 6.459], [4.639, 2.185, 12.465], [0.686, 9.138, 10.71], [3.498, 4.626, 13.059], [7.46, 7.139, 11.644], [9.496, 8.738, 6.787], [3.752, 9.564, 6.132], [1.523, 3.654, 7.088], [3.156, 9.231, 14.076], [0.717, 1.457, 9.764], [4.471, 4.077, 10.627], [0.493, 5.216, 5.392], [0.453, 5.944, 13.562], [6.892, 3.44, 7.252], [1.506, 0.029, 10.222], [9.544, 8.254, 8.348], [1.056, 6.641, 6.017], [9.148, 7.604, 14.165], [8.417, 7.648, 10.463], [7.234, 9.776, 9.389], [3.296, 7.754, 7.996], [2.926, 1.389, 6.871], [8.011, 1.134, 7.132], [2.705, -0.331, 17.728], [4.672, 3.828, 12.23], [10.473, 7.84, 5.835], [5.292, 7.533, 6.099], [9.605, 1.288, 7.104], [10.063, 10.273, 6.722], [5.834, 0.086, 9.517], [0.107, 3.94, 6.384], [7.954, 8.522, 6.245], [10.096, 2.412, 5.995], [7.529, 3.88, 13.407], [3.117, 1.527, 19.438], [8.052, 7.062, 18.118], [1.692, 3.264, 21.588], [8.412, -0.237, 22.97], [7.927, 9.5, 13.964], [4.41, 6.769, 21.395], [3.165, -0.234, 22.98], [5.826, 1.515, 21.869], [4.235, 9.289, 15.242], [1.528, 8.454, 17.835], [1.704, 1.548, 17.935], [9.663, 3.268, 21.384], [0.348, 1.566, 19.705], [9.662, -0.234, 21.388], [4.461, 1.519, 23.346], [5.528, 8.485, 19.597], [4.411, -0.231, 21.392], [0.579, 5.016, 21.87], [8.419, 3.983, 17.361], [5.581, 6.644, 17.651], [7.772, -0.628, 18.611], [9.66, 6.767, 21.385], [1.691, 6.767, 21.59], [0.238, -0.118, 17.664], [9.709, 1.518, 23.344], [7.269, 8.516, 23.394], [7.269, 5.011, 23.399], [6.644, 8.431, 17.635], [5.826, 8.516, 21.872], [0.542, 3.354, 17.802], [5.969, 3.253, 18.036], [2.019, 1.516, 23.405], [9.628, 6.625, 19.288], [9.604, -0.063, 19.242], [3.079, 3.248, 17.565], [2.02, 8.516, 23.404], [0.051, 8.533, 19.576], [3.164, 6.766, 22.982], [6.941, -0.235, 21.578], [4.411, 3.273, 21.394], [1.691, -0.234, 21.592], [2.907, 8.459, 19.571], [0.578, 1.515, 21.873], [8.387, 1.72, 19.062], [6.901, 5.117, 18.256], [5.571, 5.099, 19.778], [9.71, 8.512, 23.344], [8.415, 6.762, 22.971], [9.615, 3.399, 19.187], [7.268, 1.513, 23.393], [4.031, -0.35, 19.276], [4.162, 6.803, 19.227], [0.578, 8.515, 21.873], [1.842, 5.031, 17.754], [6.941, 3.266, 21.579], [1.71, 1.69, 15.916], [5.584, 1.375, 19.751], [1.054, 8.099, 15.877], [6.938, 6.763, 21.586], [3.164, 3.265, 22.981], [9.71, 5.013, 23.341], [8.414, 3.263, 22.969], [3.109, 4.998, 19.352], [5.383, -0.267, 17.671], [4.461, 5.016, 23.356], [0.384, 6.553, 17.792], [2.018, 5.016, 23.401], [4.296, 3.258, 19.198], [0.392, 5.0, 19.758], [8.334, 4.988, 19.652], [4.463, 8.518, 23.35], [5.824, 5.013, 21.877], [4.431, 1.566, 15.425], [0.247, 1.945, 13.446], [9.5, 1.851, 15.755], [2.719, 7.645, 13.79], [3.312, 10.256, 10.697], [7.002, 1.238, 16.558], [2.267, 5.102, 15.588], [6.788, 1.091, 18.38], [3.17, 2.919, 15.666], [8.514, 3.093, 12.399], [8.493, 4.891, 14.357], [2.308, 5.773, 13.995], [0.474, 8.467, 14.261], [2.876, 6.879, 17.639], [1.745, 10.006, 14.304], [6.122, 0.233, 13.72], [9.812, 9.863, 14.751], [5.377, 0.229, 15.673], [0.448, 0.958, 14.923], [7.026, 9.105, 15.762], [8.031, 2.699, 16.072]]}, "run_times": ["melt and quench of 2 cells with the learned potential PET-MAD, 64 runs (165 atoms): 2,270 to 5,485 s each on 4 vCPUs (AMD EPYC, Intel Xeon).", "r²SCAN relaxation, 128 runs (165 atoms): 124 to 843 s each on 16 vCPUs (AMD EPYC, Intel Xeon).", "HSE06 single point, 4 runs (165 atoms): 485 to 1,230 s each on 16 vCPUs (AMD EPYC, Intel Xeon)."]}